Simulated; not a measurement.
{"fragment": "Zn(C2H5)2", "formula": "ZnC4H10", "face": "W(110)", "about": "Part of a network of reactions for the thermal atomic layer deposition of W on itself. The slab was cut from the crystal at rev-vdW-DF2's lattice (a = 3.172 Å), and is 6.7 Å thick, with its lowest 50% of atoms held. In rev-vdW-DF2's tests of this slab with Cl, CO and an adatom, a finer k-mesh than the energies' moved an energy of adsorption by up to 0.04 eV (2.1%), a wider cell (where the site was the same) by 0.010 eV (0.5%), and more held layers by 0.02 eV (0.8%), where the percentages are of those energies' mean size.", "method": "Plane-wave PAW DFT. rev-vdW-DF2 made the structures and vibrations, from starts that learned potentials proposed, and r²SCAN+rVV10, optB88-vdW and RPBE are single points on those structures. optB88-vdW is close kin to rev-vdW-DF2, so their agreement shows little, and RPBE has no dispersion, so it binds large fragments too weakly. A star marks what is adsorbed. Each fragment is alone in its cell on a clean face, where a film that grows is crowded and rough. Energies are electronic, with no zero-point energy unless they say so. The slab is W64, with its lowest 32 atoms held, in a cell of 1.14 nm² by 25 Å, with a dipole correction. Its k-mesh is 3×3 for structures and 3×3 for energies, which are extrapolated from a Gaussian smearing of 0.2 eV. Each energy had a search for lower electronic states. rev-vdW-DF2's also tested for a magnet, and the other methods have spin only where it found one. Free molecules and solids were relaxed in rev-vdW-DF2 too, in cells and meshes of their own, and each method has one cutoff for them and the slab. Atoms count as bonded within 1.22 times the sum of their covalent radii plus 0.1 Å, and hollows of different stacking aren't told apart. Wavenumbers are with the slab held still, so by the reduced mass the stretch of a bond to one of its atoms is too low, by up to about half where that atom is much the lighter.", "search": "The learned potential PET-MAD relaxed 112 starts, which were made by bringing the free molecule down onto the face, and as that could put its centre on the slab, 72 more that were docked. It then tried 96 changes to the lowest. Another learned potential relaxed 144 more starts. DFT relaxed 5 of the proposed structures.", "known_errors": ["Against 9 binding energies of H, O and small molecules on Ru, Rh and Ir, derived from measurements, the mean absolute error was 0.33 eV (29% of the mean size) in rev-vdW-DF2, 0.49 (43%) in r²SCAN+rVV10, 0.33 (29%) in optB88-vdW and 0.29 (25%) in RPBE. In rev-vdW-DF2, all of them were too strong. RPBE's error is mostly that of NH₃ and two alkanes, which it binds too weakly or not at all. In rev-vdW-DF2, 7 differences between them of over 0.2 eV (0.61 on average) were 25% off, and 100% had the right sign. So rev-vdW-DF2 missed our pass mark (0.2 eV and 25%, with differences under 50% off and 85% right in sign). Trends between faces are barely tested. No measured case had a halogen, a precursor or a large ligand, or was on Mo or a compound.", "In all 26 whole reactions that were checked against tabulated enthalpies (of metal halides, carbonyls and RuO₄), all four methods put the way from the gaseous precursor to the film too far uphill, by a mean 1.6 to 1.9 eV a molecule (47% to 57% of the mean size). Their spread doesn't show this error, and how it's shared among the steps is unknown.", "A random 75 early fragments were searched again, about three times as hard and from another seed. In rev-vdW-DF2 that found a state over 0.1 eV lower (3% of a mean formation energy) in 6 of them, by at most 0.8 eV. The larger ones among them had had about 50 to 65 starts on PET-MAD, where later ones have 112."], "first_starts_that_became_something_else_on_PET-MAD": {"Zn(C2H5)* + C2H5*": 45}, "adsorption_energy_eV": {"reaction": "Zn(C2H5)2(g) → Zn(C2H5)2*", "rev-vdW-DF2": -1.81, "r²SCAN+rVV10": -2.24, "optB88-vdW": -1.8, "RPBE": -0.56, "range": "1.68 eV, 105% of their mean size (0.44 eV without RPBE)", "signs": "agree"}, "formation_energy_eV": {"reaction": "Zn(solid) + 4 CH4(g) → Zn(C2H5)2* + 3 H2(g)", "rev-vdW-DF2": 1.93, "r²SCAN+rVV10": 1.98, "optB88-vdW": 1.9, "RPBE": 3.21, "range": "1.31 eV, 58% of their mean size (0.08 eV without RPBE)", "signs": "agree"}, "desorption": {"about": "Whole, by detailed balance with an ideal gas, assuming that every collision sticks with no barrier, on 15 sites a nm². It may react sooner. The adsorbate's atoms vibrate harmonically on a rigid slab, with imaginary modes and those under 50 cm⁻¹ raised to that, which understates the entropy of what is loosely bound.", "°C": [200, 300, 400], "rev-vdW-DF2_zero_point_change_on_adsorbing_eV": -0.03, "free_energy_of_adsorption_at_10_Pa_eV": {"rev-vdW-DF2": [-0.53, -0.27, -0.01], "r²SCAN+rVV10": [-0.96, -0.69, -0.43], "optB88-vdW": [-0.52, -0.26, 0.0], "RPBE": [0.71, 0.98, 1.24]}, "log10_rate_constant_per_s": {"rev-vdW-DF2": [-1.8, 1.5, 3.7], "r²SCAN+rVV10": [-6.3, -2.3, 0.6], "optB88-vdW": [-1.7, 1.5, 3.8], "RPBE": [11.5, 12.4, 13.1], "range": [17.8, 14.7, 12.5], "range_without_RPBE": [4.6, 3.8, 3.2]}}, "in_rev-vdW-DF2": {"bonded": "Zn to 4 W; C to 1 W", "bonds_to_the_slab_Å": {"Zn1–W(s)": [2.6, 2.67, 3.01, 3.2], "C9–W(s)": [2.33]}, "own_bonds_Å": {"Zn1–C2": 1.99, "C2–C5": 1.53, "Zn1–C9": 2.34, "C9–C12": 1.53}, "bader_charge_e": -0.37, "bader_charges_e": {"Zn1": 0.35, "C2": -0.25, "C5": 0.03, "C9": -0.37, "C12": 0.01}, "work_function_eV": {"clean": 5.02, "with_it": 4.53}, "d_band_centre_of_the_bonded_atoms_when_clean_eV": 0.0, "largest_move_of_a_slab_atom_Å": 0.17, "wavenumbers_cm-1": "34 46 56 78 86 103 112 144 214 217 224 244 334 368 481 508 617 839 888 928 933 973 987 1116 1151 1184 1203 1313 1358 1363 1380 1405 1442 1444 1463 2588 2722 2891 2910 2913 2935 2960 2975 2997 2999", "structure_Å": "Zn1 0.00 0.00 2.15; C2 -0.89 -0.82 3.73; H3 -1.28 -1.80 3.43; H4 -0.09 -1.00 4.47; C5 -2.00 0.08 4.29; H6 -2.79 0.26 3.54; H7 -1.62 1.06 4.60; H8 -2.48 -0.38 5.17; C9 1.03 2.08 2.43; H10 2.11 2.32 2.48; H11 0.96 1.35 3.29; C12 0.20 3.29 2.84; H13 0.36 4.18 2.17; H14 0.49 3.70 3.82; H15 -0.88 3.07 2.86; W(s) 0.94 1.53 0.17; W(s) 1.83 -1.08 0.01; W(s) -1.83 1.49 -0.01; W(s) -0.93 -1.12 -0.01"}, "doubts": ["Some of these results are doubtful; see the notes after them."], "notes_on_the_results": {"doubts": ["In DFT 2 of its 5 starts didn't stay whole, and the lowest of those became Zn(C2H5)* + C2H5*, so this minimum may be a high and short-lived one, whose energy is no guide to how strongly the face binds it."]}, "run_times": ["a search for a fragment's poses with the learned potential PET-MAD (79 atoms): 1,315 s on 16 vCPUs (AMD EPYC).", "relaxations with a learned potential, and not DFT (79 atoms): 55 s on one shared H100.", "rev-vdW-DF2 relaxation of a slab, 6 runs (64 to 79 atoms): 78 to 725 s each on 16 vCPUs (AMD EPYC, Intel Xeon).", "rev-vdW-DF2 single point on a slab, with a search for lower electronic states, 3 runs (64 to 79 atoms): 122 to 453 s each on 16 vCPUs (AMD EPYC, Intel Xeon).", "r²SCAN+rVV10 single point on a slab, with a search for lower electronic states, 2 runs (64 to 79 atoms): 151 to 154 s each on 16 vCPUs (AMD EPYC).", "optB88-vdW single point on a slab, with a search for lower electronic states, 2 runs (64 to 79 atoms): 45 to 90 s each on 16 vCPUs (AMD EPYC, Intel Xeon).", "RPBE single point on a slab, with a search for lower electronic states, 2 runs (64 to 79 atoms): 29 to 145 s each on 16 vCPUs (AMD EPYC, Intel Xeon).", "rev-vdW-DF2 force constants of an adsorbate by finite differences in the DFT code, 3 runs (79 atoms): 821 to 2,758 s each on 16 vCPUs (AMD EPYC, Intel Xeon)."]}